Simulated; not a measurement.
{"formula": "K3SrMn2Cl9", "space_group": "P-3m1", "property": "refractive index and optical absorption", "method": {"name": "r²SCAN+U+rVV10 by independent particles, moved to HSE06's gap, without excitons, local fields, phonons or spin–orbit coupling", "program": "dft", "known_error": "We have no test on magnets, and in our tests on 54 other crystals with direct gaps over 1.2 eV, it missed the refractive index measured below the gap by 3% on average."}, "notes": ["In a magnet one shift for all transitions is crude, and those within an ion's own shell, which colour many such crystals, are missing.", "The onsets share the error of HSE06's gap. We have no test on such salts of divalent manganese, and in our tests on ten ionic halides without moments, to which it gave 4 to 6 eV, HSE06 was 1.1 to 2.6 eV narrower than the measured band gap.", "The remaining notes are on the crystal's structure and ground state.", "In our tests on five chlorides and bromides, the gap in r²SCAN with a U was up to 1.5 eV too narrow.", "r²SCAN+U+rVV10 can choose the wrong magnetic order, or give one to a crystal that really has none."], "values": {"refractive_index_at_long_wavelengths": 1.67, "electronic_permittivity": 2.77, "refractive_index_at_589_nm": 1.69, "refractive_index_at_589_nm_by_polarisation": {"across c": 1.69, "along c": 1.7}, "birefringence_at_long_wavelengths": 0.009, "birefringence_at_589_nm": 0.009, "abbe_number": 40, "onset_of_direct_absorption_at_1_per_μm_eV": 5.56, "onset_above_band_gap_eV": 0.15, "onset_of_direct_absorption_at_10_per_μm_eV": 6.13, "direct_absorption_at_589_nm_per_μm": 0, "efficiency_of_an_ideal_solar_cell_0.5_μm_thick_by_direct_absorption_percent": 0.0}, "structure": {"cell": {"a": 7.21, "c": 9.399}, "sites": [["K", "1a", 0, 0, 0], ["K", "2d", "1/3", "2/3", 0.2714], ["Sr", "1b", 0, 0, 0.5], ["Mn", "2d", "1/3", "2/3", 0.8421], ["Cl", "3e", 0.5, 0, 0], ["Cl", "6i", 0.1701, 0.8299, 0.6942]], "relaxed_in": "r²SCAN+U+rVV10 (U = 1.7 eV on Mn)", "starting_structure": "a calculated one from the Alexandria database"}, "ground_state": {"method": "r²SCAN+U+rVV10", "program": "dft", "energy_above_hull_meV_per_atom": 70, "magnetic_order": "antiferromagnetic"}, "notes_on_the_results": {"notes": ["Every transition is moved up by 0.71 eV, which makes the least direct gap 5.43 eV, as in HSE06. That is also its band gap, to within 0.02 eV.", "The transition across r²SCAN+U+rVV10's least direct gap, at Γ, is weak: its Kane energy 2|p|²/m is 0.02 eV, as a mean over polarisations (0.02 across c and 0.00 along c). That is summed over the 2 transitions within about 0.03 eV of the lowest. The first transition at that point whose mean Kane energy is 1 eV or more lies 0.97 eV higher.", "Some polarisation reaches 1 per μm at 5.55 eV, and at 5.65 eV all of them do, a spread of 0.10 eV. By axis, it is first reached at 5.55 eV across c and 5.65 eV along c.", "Up to 12 eV, the mean ε₂, smoothed by 0.1 eV, has peaks of 2.8 at 7.0 eV, 4.3 at 8.7 eV, 3.8 at 10.0 eV and 3.0 at 11.2 eV."]}, "run_times": {"this_property": ["HSE06 single point with band energies (15 atoms, 18 k-points, bands at 2 k-points, spin-polarised): 45 s on 16 vCPUs (Intel Xeon).", "r²SCAN+U+rVV10 single point with independent-particle optics (15 atoms, 100 k-points, 156 bands, k·p interpolation between the k-points, spin-polarised): 65 s on 16 vCPUs (Intel Xeon).", "r²SCAN+U+rVV10 single point with independent-particle optics (15 atoms, 100 k-points, 1 k-point for the optics, 57 empty bands, spin-polarised): 39 s on 16 vCPUs (Intel Xeon).", "Together these used 40 vCPU-minutes."]}}